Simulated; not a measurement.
{"formula": "Gd8CrTe13Cl", "space_group": "Cmc2_1", "property": "Bader charges", "method": {"name": "r²SCAN+rVV10, with Bader's analysis of the density", "program": "our DFT code", "known_error": "In our tests on over 100 crystals, our DFT code's and VASP's mean charges of an element differed by 0.01 e in the median, and by about 0.3 e at most, in perchlorates, where our DFT code's match a calculation with all the electrons."}, "notes": ["Sites are numbered by element in the order of the structure's list, and are given only where an element's atoms differ by 0.05 e or more.", "A Bader charge is not an oxidation state: in a salt it's usually smaller, and in an alloy it also counts how the atoms share the space.", "Our own script averages the atoms' charges, and gives any maximum of the density on a bond between two like atoms of a non-metal or metalloid to those atoms.", "Electrons between the atoms, as in an electride, count as an atom's unless the density has a maximum there.", "The values leave out spin–orbit coupling.", "The remaining notes are on the crystal's structure and ground state.", "r²SCAN+rVV10 can give a metal moments that are too large, or that the real one lacks, and can choose the wrong order."], "caution": "The crystal's structure or ground state is in some doubt; see the notes after the results.", "structure": {"cell": {"a": 4.202, "b": 26.545, "c": 23.813}, "sites": [["Gd", "4a", 0, 0.0183, 0], ["Gd", "4a", 0, 0.0524, 0.3336], ["Gd", "4a", 0, 0.1074, 0.1621], ["Gd", "4a", 0, 0.1479, 0.4953], ["Gd", "4a", 0, 0.275, 0.1826], ["Gd", "4a", 0, 0.307, 0.5097], ["Gd", "4a", 0, 0.368, 0.3427], ["Gd", "4a", 0, 0.4406, 0.1747], ["Cr", "4a", 0, 0.2911, 0.8369], ["Te", "4a", 0, 0.0624, 0.7771], ["Te", "4a", 0, 0.1309, 0.9407], ["Te", "4a", 0, 0.1438, 0.6366], ["Te", "4a", 0, 0.1733, 0.2733], ["Te", "4a", 0, 0.2027, 0.7799], ["Te", "4a", 0, 0.2437, 0.4011], ["Te", "4a", 0, 0.2745, 0.0426], ["Te", "4a", 0, 0.3044, 0.6426], ["Te", "4a", 0, 0.3771, 0.8971], ["Te", "4a", 0, 0.4144, 0.5631], ["Te", "4a", 0, 0.4342, 0.0371], ["Te", "4a", 0, 0.4494, 0.7363], ["Te", "4a", 0, 0.4819, 0.3993], ["Cl", "4a", 0, 0.0007, 0.6313]], "relaxed_in": "r²SCAN+rVV10", "starting_structure": "a measured one from the Crystallography Open Database"}, "values": {"mean_charges_e": {"Gd": 1.73, "Cr": 1.04, "Te": -1.09, "Cl": -0.8}, "charges_of_unlike_sites_e": {"Gd1": 1.74, "Gd2": 1.73, "Gd3": 1.74, "Gd4": 1.72, "Gd5": 1.72, "Gd6": 1.69, "Gd7": 1.73, "Gd8": 1.81, "Te1": -1.13, "Te2": -1.14, "Te3": -1.13, "Te4": -0.9, "Te5": -1.07, "Te6": -0.92, "Te7": -1.14, "Te8": -1.13, "Te9": -1.06, "Te10": -1.12, "Te11": -1.12, "Te12": -1.12, "Te13": -1.13}, "mean_basin_volumes_Å3": {"Gd": 18.5, "Cr": 12.2, "Te": 37.0, "Cl": 23.4}}, "ground_state": {"method": "r²SCAN+rVV10", "program": "our DFT code", "energy_above_hull_meV_per_atom": 0, "magnetic_order": "antiferromagnetic", "kind_of_order_is_decided_in_this_method": false}, "notes_on_the_results": {"notes": ["The remaining notes are on the crystal's structure and ground state.", "The magnetic order is undecided, since the lowest states are too close to rank with confidence.", "The ground state's bands, in r²SCAN+rVV10, touch or overlap only slightly, and that functional can close a real gap."]}, "run_times": {"this_property": ["Our DFT code, r²SCAN+rVV10 single point with Bader charges (46 atoms, 96 k-points, spin-polarised): 43 min on 32 vCPUs (Intel Xeon)."]}}